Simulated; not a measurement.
{"formula": "CoPtAsO6", "space_group": "P-31c", "property": "magnetic ground state among collinear orders", "method": {"name": "r²SCAN+U (U = 2.3 eV on Co)", "program": "dft", "known_error": "On oxides and halides with a U in our tests, it told rightly whether a magnet has a net moment or is an antiferromagnet in 158 of 184, missed measured ordered moments by 0.3 μB on average, and gave an order to 10 of 11 that really have none. Its competing phases and elements may have used one too. Put on one zero, their energies agreed within 0.13 meV per atom in nine of ten, but about one magnetic run in fifty ended in another state."}, "notes": ["The moments are spins alone, and a site's is that within a sphere whose radius is about 0.4 of its atom's shortest bond.", "The values with spin–orbit coupling rest on a further run, with no atom moved and the spins started along c. All the others leave it out."], "caution": "Some of these results are doubtful; see the notes after them.", "values": {"magnetic_order": "ferromagnetic", "kind_of_order_is_decided_in_this_method": false, "net_moment_μB_per_formula_unit": 4.0, "magnetisation_T": 0.5, "site_moments_μB": {"Co": 2.73, "Pt": 0.19, "O": 0.14}, "spin_polarisation_at_fermi_level_percent": -96, "whole_band_gap_of_the_insulating_spin_eV": 2.9, "with_spin_orbit": {"sizes_of_spin_moments_μB": {"Co": 2.72, "Pt": 0.17}, "net_spin_moment_μB_per_formula_unit": 3.9}, "without_it_on_the_same_k_points": {"sizes_of_spin_moments_μB": {"Co": 2.73, "Pt": 0.19}, "net_spin_moment_μB_per_formula_unit": 4.0}, "list_of_orders": [{"order": "parallel spins", "energy_meV_per_magnetic_atom": 0}, {"order": "spins opposed in none of the Co–Co pairs at 4.31 Å and 1/3 at 4.99 Å", "energy_meV_per_magnetic_atom": 2.9}, {"order": "spins opposed in none of the Co–Co pairs at 4.31 Å and 2/3 at 4.99 Å", "energy_meV_per_magnetic_atom": 5.5}, {"order": "spins opposed in all of the Co–Co pairs at 4.31 Å and none at 4.99 Å", "energy_meV_per_magnetic_atom": 33}]}, "structure": {"cell": {"a": 4.987, "c": 8.626}, "sites": [["Co", "2b", 0, 0, 0], ["Pt", "2c", "1/3", "2/3", 0.25], ["As", "2d", "2/3", "1/3", 0.25], ["O", "12i", 0.021, 0.3615, 0.6329]], "relaxed_in": "r²SCAN+U (U = 2.3 eV on Co)", "starting_structure": "a calculated one from the Alexandria database"}, "ground_state": {"method": "r²SCAN+U", "program": "dft", "energy_above_hull_meV_per_atom": 41}, "notes_on_the_results": {"notes": ["By their coarse meshes of k-points, the list's energies can be several meV off.", "The polarisation is averaged over about 0.1 eV, and is negative since it favours the minority spin.", "The magnetic order is undecided, since the lowest states are too close to rank with confidence. One of them has opposed spins and no net moment, and the values are for another.", "This is the lowest state found from 15 collinear starts. The list's distances and energies, per Co, are from rougher runs with fewer k-points, on the structure relaxed from parallel spins. With the full k-points, and relaxed only where that promised a gain, the best other state lies 2.5 meV per Co higher. The list leaves out further states, from +39 up.", "The Co ions lie on a symmetry axis and, by a rough count from the net moment, may have their d level partly filled. Uniform strains that split it led to no clearly lower state, but no run started from a Jahn–Teller distortion that alternates from ion to ion. So r²SCAN+U could have missed a gap that needs such a distortion, or an order of the orbitals or charges.", "The electrons with a U may settle in several states, and this is the lowest that a search found in this cell.", "It is a half-metal, with its gap in the majority spin.", "The crystal comes out as a metal with its U, which suits insulators: a U favours moments, and an order of charges or orbitals that would open a gap can be missed.", "Spin–orbit coupling takes the ground state's density of states at the Fermi level from 0.35 to 0.42 per eV per atom."]}}